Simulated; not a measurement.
{"fragment": "Si(CH3)(N(C(CH3)(NCH3))(CH3))", "formula": "SiC5H12N2", "face": "Ru(0001)", "about": "Part of a network of reactions for the thermal atomic layer deposition of Ru on itself. The slab was cut from the crystal at rev-vdW-DF2's lattice (a = 2.711, c = 4.276 Å), and is 6.4 Å thick, with its lowest 50% of atoms held. In rev-vdW-DF2's tests of this slab with Cl, CO and an adatom, a finer k-mesh than the energies' moved an energy of adsorption by up to 0.01 eV (0.5%), a wider cell (where the site was the same) by 0.01 eV (0.6%), and more held layers by 0.07 eV (3.3%), where the percentages are of those energies' mean size.", "method": "Plane-wave PAW DFT. rev-vdW-DF2 made the structures and vibrations, from starts that learned potentials proposed, and r²SCAN+rVV10, optB88-vdW and RPBE are single points on those structures. optB88-vdW is close kin to rev-vdW-DF2, so their agreement shows little, and RPBE has no dispersion, so it binds large fragments too weakly. A star marks what is adsorbed. Each fragment is alone in its cell on a clean face, where a film that grows is crowded and rough. Energies are electronic, with no zero-point energy unless they say so. The slab is Ru64, with its lowest 32 atoms held, in a cell of 1.02 nm² by 25 Å, with a dipole correction. Its k-mesh is 2×2 shifted for structures and 3×3 shifted for energies, which are extrapolated from a Gaussian smearing of 0.2 eV. Each energy had a search for lower electronic states. rev-vdW-DF2's also tested for a magnet, and the other methods have spin only where it found one. Free molecules and solids were relaxed in rev-vdW-DF2 too, in cells and meshes of their own, and each method has one cutoff for them and the slab. Atoms count as bonded within 1.22 times the sum of their covalent radii plus 0.1 Å, and hollows of different stacking aren't told apart. Wavenumbers are with the slab held still, so by the reduced mass the stretch of a bond to one of its atoms is too low, by up to about half where that atom is much the lighter.", "search": "The learned potential PET-MAD relaxed 112 starts, which were made by docking it at random sites. It then tried 96 changes to the lowest. Another learned potential relaxed 144 more starts. DFT relaxed 5 of the proposed structures.", "known_errors": ["Against 9 binding energies of H, O and small molecules on Ru, Rh and Ir, derived from measurements, the mean absolute error was 0.33 eV (29% of the mean size) in rev-vdW-DF2, 0.49 (43%) in r²SCAN+rVV10, 0.33 (29%) in optB88-vdW and 0.29 (25%) in RPBE. In rev-vdW-DF2, all of them were too strong. RPBE's error is mostly that of NH₃ and two alkanes, which it binds too weakly or not at all. In rev-vdW-DF2, 7 differences between them of over 0.2 eV (0.61 on average) were 25% off, and 100% had the right sign. So rev-vdW-DF2 missed our pass mark (0.2 eV and 25%, with differences under 50% off and 85% right in sign). Trends between faces are barely tested. No measured case had a halogen, a precursor or a large ligand, or was on Mo or a compound.", "A random 75 early fragments were searched again, about three times as hard and from another seed. In rev-vdW-DF2 that found a state over 0.1 eV lower (3% of a mean formation energy) in 6 of them, by at most 0.8 eV. The larger ones among them had had about 50 to 65 starts on PET-MAD, where later ones have 112."], "first_starts_that_became_something_else_on_PET-MAD": {"[CH3][N]1[C]2([CH3])[N]([CH3])[Si]12[CH3]*": 3, "cyclo[C(CH3)N(CH3)Si(CH3)N(CH3)]*": 1}, "formation_energy_eV": {"reaction": "5 CH4(g) + 2 NH3(g) + SiH4(g) → Si(CH3)(N(C(CH3)(NCH3))(CH3))* + 9 H2(g)", "rev-vdW-DF2": 1.16, "r²SCAN+rVV10": 1.43, "optB88-vdW": 1.24, "RPBE": 4.41, "range": "3.25 eV, 158% of their mean size (0.27 eV without RPBE)", "signs": "agree"}, "in_rev-vdW-DF2": {"bonded": "N to 2 Ru; C to 1 Ru; N to 1 Ru; Si to 3 Ru", "bonds_to_the_slab_Å": {"N5–Ru(s)": [2.15, 2.17], "C6–Ru(s)": [2.15], "N11–Ru(s)": [2.16], "Si16–Ru(s)": [2.36, 2.38, 2.74]}, "own_bonds_Å": {"C1–N5": 1.47, "N5–C6": 1.41, "C6–C7": 1.52, "C6–N11": 1.46, "N11–C12": 1.48, "N11–Si16": 1.86, "Si16–C17": 1.89}, "bader_charge_e": -0.0, "bader_charges_e": {"C1": 0.29, "N5": -1.01, "C6": 0.56, "C7": 0.02, "N11": -1.28, "C12": 0.29, "Si16": 1.62, "C17": -0.7}, "work_function_eV": {"clean": 5.3, "with_it": 3.94}, "d_band_centre_of_the_bonded_atoms_when_clean_eV": -1.46, "largest_move_of_a_slab_atom_Å": 0.19, "wavenumbers_cm-1": "86 92 115 118 135 148 152 172 211 228 232 242 258 282 294 337 366 396 418 537 571 648 678 714 747 764 892 994 1013 1023 1065 1080 1099 1129 1165 1211 1236 1345 1378 1382 1392 1395 1402 1409 1422 1423 1435 1444 2874 2897 2903 2932 2936 2971 2998 3002 3006 3010 3024 3031", "poses_and_their_eV_above_it_on_the_structures_mesh": [["N to 2 Ru; C to 1 Ru; N to 1 Ru; Si to 3 Ru", 0.0], ["N to 2 Ru; C to 1 Ru; N to 1 Ru; Si to 3 Ru", 0.06], ["N to 1 Ru (×2); Si to 3 Ru", 0.13], ["N to 2 Ru; C to 1 Ru; N to 1 Ru; Si to 4 Ru", 0.17], ["N to 2 Ru; C to 1 Ru; Si to 3 Ru", 0.29]], "structure_Å": "C1 0.00 0.00 2.73; H2 -0.07 1.05 3.05; H3 0.98 -0.17 2.25; H4 -0.05 -0.65 3.63; N5 -1.07 -0.40 1.80; C6 -2.39 -0.05 2.15; C7 -2.62 0.96 3.26; H8 -2.43 0.52 4.26; H9 -1.98 1.84 3.13; H10 -3.66 1.31 3.21; N11 -3.34 -1.16 2.13; C12 -3.03 -2.24 3.09; H13 -3.06 -1.86 4.13; H14 -3.77 -3.05 2.98; H15 -2.03 -2.66 2.88; Si16 -5.11 -0.62 1.88; C17 -5.89 -0.57 3.60; H18 -6.90 -0.14 3.50; H19 -6.00 -1.60 4.00; H20 -5.31 0.03 4.32; Ru(s) -0.66 -1.60 0.07; Ru(s) -1.99 0.70 0.18; Ru(s) -3.37 -1.63 0.02; Ru(s) -4.74 0.82 0.02; Ru(s) -6.13 -1.66 0.02"}, "run_times": ["a search for a fragment's poses with the learned potential PET-MAD (84 atoms): 1,006 s on 16 vCPUs (Intel Xeon).", "relaxations with a learned potential, and not DFT (84 atoms): 25 s on one shared H100.", "rev-vdW-DF2 relaxation of a slab, 6 runs (64 to 84 atoms): 29 to 448 s each on 16 vCPUs (AMD EPYC, Intel Xeon).", "rev-vdW-DF2 single point on a slab, with a search for lower electronic states, 3 runs (64 to 84 atoms): 18 to 326 s each on 16 vCPUs (AMD EPYC).", "r²SCAN+rVV10 single point on a slab, with a search for lower electronic states, 2 runs (64 to 84 atoms): 115 to 255 s each on 16 vCPUs (AMD EPYC, Intel Xeon).", "optB88-vdW single point on a slab, with a search for lower electronic states, 2 runs (64 to 84 atoms): 35 to 49 s each on 16 vCPUs (AMD EPYC).", "RPBE single point on a slab, with a search for lower electronic states, 2 runs (64 to 84 atoms): 31 to 59 s each on 16 vCPUs (AMD EPYC).", "rev-vdW-DF2 force constants of an adsorbate by finite differences in the DFT code, 4 runs (84 atoms): 397 to 1,472 s each on 16 vCPUs (AMD EPYC, Intel Xeon)."]}